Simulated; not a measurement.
{"material": "Au₃Zn on GaAs(001)", "family": "metallic compounds on III–V and II–VI semiconductors", "design": {"semiconductor": "GaAs", "face": "(001)", "contact": "Au3Zn"}, "name": "Au₃Zn on GaAs(001)", "semiconductor": "GaAs", "semiconductor_face": "(001)", "contact": "Au3Zn", "contact_structure": "relaxed from COD 1510522", "contact_space_group": "Cmce", "spin": "none, so any magnetic order is left out", "terminating_element": null, "segregated_element": null, "method": "Periodic cells of alternating semiconductor and contact, each with two interfaces and its own orientation of the contact, which takes the strain. The learned potential PET-MAD chose each cell's endings and arrangement. Our DFT code then relaxed all but the semiconductor's middle in r²SCAN (PAW, 480 eV). A barrier joins r²SCAN's Fermi level to the bulk's HSE06 band edges through the electrostatic potential in that middle, with spin–orbit coupling in the valence edge. It and the interface energy are means of the cell's two interfaces. The interface energy is against the bulk semiconductor and the strained contact, whose strain energy is the learned potential's, at the chemical potentials given, which are in the middle of any range that is left free, and against the pure element for any added atoms. That with no reservoir has each cell at the potentials that favour it least, of those that the two crystals allow. A relaxation has settled once its forces are under 0.12 eV/Å and the next step promises under 0.03 eV, or once they are under 0.35 eV/Å and two steps have gained under 0.03 eV.", "check_against_measurements": {"summary": "This method failed its comparison with measurements on such contacts. Against 47 published barriers of cleanly laid contacts on III–V crystals, nearly all pure metals and two on an antimony-covered face, it was 0.30 eV off (root mean square), and 0.19 eV too low on average. The difference between two contacts on one crystal was 0.22 eV off, which is worse than the 0.17 eV of predicting none, though the difference between two semiconductors under one metal did beat that. These compounds, the ordered alloys and interface energies are unchecked. So these values are this method's, and aren't known to be a real contact's.", "properties": {}}, "notes": ["arsenic's chemical potential is against its layers as r²SCAN relaxed them, which lie much further apart than in grey arsenic", "every interface is clean and at 0 K; the search lets the outer 3 to 4 Å of each crystal mix, which for a reactive metal can take up most or all of the contact, as that may be only 11 Å thick", "the search is short and can miss the lowest arrangement, and the barriers have no image lowering or band bending", "the k-mesh is shifted to leave out the zone's centre, so states at a band's very edge aren't sampled; a negative barrier means that the Fermi level lies in the band, and its size is rough", "VASP supplied the band edges' small steps from the k-mesh to the true extrema, and the spin–orbit shift"], "electron_barrier_eV": 0.82, "hole_barrier_eV": 0.41, "hse06_band_gap_eV": 1.23, "interface_energy_J_per_m2": 0.65, "interface_energy_with_no_reservoir_J_per_m2": 0.93, "values_are": "means over the cells", "cells_without_a_result": 0, "barrier_standard_error_eV": 0.1, "barrier_standard_error_is": "from the 0.14 eV by which such a contact's cells usually scatter", "chemical_potentials_against_the_elements_eV": {"Ga": -0.45, "As": -0.45, "Au": -0.1, "Zn": -0.31}, "cells": [{"contact_face": "(100)", "contact_strains_percent": [0.4, 0.0], "area_angstrom2": 64.3, "formula": "As28Au41Ga32Zn16", "electron_barrier_eV": 0.87, "hole_barrier_eV": 0.36, "interface_energy_J_per_m2": 0.53, "k_mesh": [4, 4, 1], "largest_force_eV_per_angstrom": 0.034, "relaxation_settled": true, "thickest_mixed_layer_angstrom": 0.0, "contact_atoms": 57, "contact_atoms_over_3.6_angstrom_from_the_semiconductors": 40, "structure_from_the_learned_potential": {"lattice_angstrom": [[8.019, 0.0, 0.0], [0.0, 8.019, 0.0], [-3.991, 0.04, 36.504]], "species": ["Au", "Au", "Au", "Au", "Au", "Au", "Au", "Au", "Zn", "Zn", "Zn", "Zn", "Au", "Au", "Au", "Au", "Au", "Ga", "Ga", "Ga", "Ga", "As", "As", "As", "As", "Ga", "Ga", "Ga", "Ga", "As", "As", "As", "As", "Ga", "Ga", "Ga", "Ga", "As", "As", "As", "As", "Ga", "Ga", "Ga", "Ga", "As", "As", "As", "As", "Ga", "Ga", "Ga", "Ga", "As", "As", "As", "As", "Ga", "Ga", "Ga", "Ga", "As", "As", "As", "As", "Ga", "Ga", "Ga", "Ga", "As", "As", "As", "As", "Ga", "Ga", "Ga", "Ga", "Au", "Au", "Au", "Au", "Zn", "Zn", "Zn", "Zn", "Au", "Au", "Au", "Au", "Au", "Au", "Au", "Au", "Zn", "Zn", "Zn", "Zn", "Au", "Au", "Au", "Au", "Au", "Au", "Au", "Au", "Au", "Au", "Au", "Au", "Au", "Au", "Au", "Au", "Zn", "Zn", "Zn", "Zn"], "cartesian_positions_angstrom": [[4.008, -0.012, -14.308], [4.008, 4.004, -14.237], [-0.002, 4.004, -14.171], [1.991, 6.014, -14.095], [6.026, 6.013, -14.094], [-0.002, -0.005, -14.047], [1.996, 1.99, -14.093], [6.019, 1.989, -14.094], [2.271, -0.009, -12.321], [5.746, -0.009, -12.322], [2.19, 4.003, -12.297], [5.825, 4.002, -12.298], [4.005, 2.015, -11.716], [4.007, 5.983, -11.716], [8.017, 5.395, -11.52], [-0.004, 2.617, -11.52], [0.002, -0.003, -11.029], [5.93, 2.008, -10.012], [2.079, 2.001, -10.011], [2.081, 6.0, -10.01], [5.93, 6.003, -10.01], [6.004, 8.015, -8.532], [2.025, 8.01, -8.529], [2.023, 4.0, -8.523], [6.004, 4.004, -8.524], [0.004, 4.006, -7.108], [0.003, 8.016, -7.104], [4.013, 4.008, -7.085], [4.014, -0.002, -7.076], [4.01, 6.011, -5.67], [4.011, 2.003, -5.67], [8.02, 6.014, -5.683], [8.02, 1.999, -5.683], [6.015, 2.005, -4.253], [6.015, 6.015, -4.253], [2.005, 2.005, -4.253], [2.005, 6.015, -4.253], [6.015, 4.01, -2.835], [6.015, 0.0, -2.835], [2.005, 4.01, -2.835], [2.005, 0.0, -2.835], [0.0, 0.0, -1.418], [0.0, 4.01, -1.418], [4.01, 0.0, -1.418], [4.01, 4.01, -1.418], [0.0, 2.005, 0.0], [0.0, 6.015, 0.0], [4.01, 2.005, 0.0], [4.01, 6.015, 0.0], [2.005, 6.015, 1.418], [2.005, 2.005, 1.418], [6.015, 6.015, 1.418], [6.015, 2.005, 1.418], [2.005, 0.0, 2.835], [2.005, 4.01, 2.835], [6.015, 0.0, 2.835], [6.015, 4.01, 2.835], [4.01, 4.01, 4.253], [4.01, 0.0, 4.253], [8.019, 4.01, 4.253], [8.019, 0.0, 4.253], [4.008, 6.014, 5.675], [4.008, 2.005, 5.675], [8.018, 6.014, 5.675], [8.017, 2.005, 5.675], [6.012, 2.008, 7.094], [2.002, 6.017, 7.094], [2.002, 2.007, 7.093], [6.012, 6.017, 7.094], [6.012, 4.011, 8.52], [6.012, 0.001, 8.52], [2.002, 4.011, 8.52], [2.002, 0.001, 8.52], [-0.003, 4.016, 9.99], [4.006, 4.016, 9.989], [4.007, 0.006, 9.989], [-0.003, 0.006, 9.989], [4.017, 2.01, 11.618], [0.007, 2.01, 11.618], [0.007, 6.02, 11.619], [4.016, 6.019, 11.618], [2.014, 0.012, 12.118], [2.017, 4.024, 12.118], [6.026, 4.022, 12.118], [6.029, 0.013, 12.118], [6.028, 6.028, 13.964], [2.016, 6.028, 13.966], [2.017, 2.018, 13.964], [6.027, 2.019, 13.966], [4.024, 0.013, 13.956], [4.023, 4.021, 13.962], [0.014, 4.021, 13.965], [0.014, 0.013, 13.969], [0.01, 6.028, 15.871], [4.02, 2.017, 15.875], [4.022, 6.03, 15.875], [0.012, 2.019, 15.866], [2.03, 0.009, 16.163], [6.02, 4.032, 16.165], [2.026, 4.031, 16.165], [6.016, 0.008, 16.164], [0.012, 4.586, 18.153], [4.022, 0.588, 18.173], [2.592, 6.028, 18.173], [6.595, 2.015, 18.145], [1.451, 2.015, 18.145], [5.454, 6.028, 18.174], [4.023, 3.449, 18.17], [0.012, 7.464, 18.154], [2.034, 4.024, 20.16], [5.994, 0.027, 20.166], [6.011, 4.024, 20.162], [2.051, 0.027, 20.164], [0.014, 2.055, 20.411], [4.024, 6.066, 20.492], [0.014, 6.02, 20.41], [4.023, 2.01, 20.499]]}, "structure_relaxed_in_r2scan": {"lattice_angstrom": [[8.019, 0.0, 0.0], [0.0, 8.019, 0.0], [-3.999, 0.033, 36.467]], "species": ["Au", "Au", "Au", "Au", "Au", "Au", "Au", "Au", "Zn", "Zn", "Zn", "Zn", "Au", "Au", "Au", "Au", "Au", "Ga", "Ga", "Ga", "Ga", "As", "As", "As", "As", "Ga", "Ga", "Ga", "Ga", "As", "As", "As", "As", "Ga", "Ga", "Ga", "Ga", "As", "As", "As", "As", "Ga", "Ga", "Ga", "Ga", "As", "As", "As", "As", "Ga", "Ga", "Ga", "Ga", "As", "As", "As", "As", "Ga", "Ga", "Ga", "Ga", "As", "As", "As", "As", "Ga", "Ga", "Ga", "Ga", "As", "As", "As", "As", "Ga", "Ga", "Ga", "Ga", "Au", "Au", "Au", "Au", "Zn", "Zn", "Zn", "Zn", "Au", "Au", "Au", "Au", "Au", "Au", "Au", "Au", "Zn", "Zn", "Zn", "Zn", "Au", "Au", "Au", "Au", "Au", "Au", "Au", "Au", "Au", "Au", "Au", "Au", "Au", "Au", "Au", "Au", "Zn", "Zn", "Zn", "Zn"], "cartesian_positions_angstrom": [[4.01, -0.005, -14.338], [4.009, 3.996, -14.24], [-0.0, 4.004, -14.17], [1.991, 6.01, -14.147], [6.028, 6.01, -14.146], [-0.0, -0.016, -14.059], [1.984, 1.986, -14.143], [6.036, 1.986, -14.143], [2.275, -0.013, -12.364], [5.745, -0.011, -12.364], [2.191, 3.999, -12.323], [5.827, 3.999, -12.323], [4.008, 2.013, -11.678], [4.009, 5.984, -11.68], [8.018, 5.395, -11.516], [-0.002, 2.605, -11.514], [0.001, -0.009, -11.016], [5.946, 1.99, -10.002], [2.069, 1.989, -10.002], [2.068, 6.01, -10.003], [5.947, 6.01, -10.002], [5.99, 8.01, -8.517], [2.028, 8.01, -8.517], [2.011, 4.0, -8.532], [6.008, 4.001, -8.531], [0.0, 4.004, -7.114], [-0.0, 8.014, -7.105], [4.01, 4.005, -7.1], [4.01, -0.006, -7.062], [4.009, 6.002, -5.664], [4.009, 2.008, -5.665], [8.019, 6.008, -5.679], [8.019, 2.002, -5.679], [6.015, 2.005, -4.253], [6.015, 6.015, -4.253], [2.005, 2.005, -4.253], [2.005, 6.015, -4.253], [6.015, 4.01, -2.835], [6.015, 0.0, -2.835], [2.005, 4.01, -2.835], [2.005, 0.0, -2.835], [0.0, 0.0, -1.418], [0.0, 4.01, -1.418], [4.01, 0.0, -1.418], [4.01, 4.01, -1.418], [0.0, 2.005, 0.0], [0.0, 6.015, 0.0], [4.01, 2.005, 0.0], [4.01, 6.015, 0.0], [2.005, 6.015, 1.418], [2.005, 2.005, 1.418], [6.015, 6.015, 1.418], [6.015, 2.005, 1.418], [2.005, 0.0, 2.835], [2.005, 4.01, 2.835], [6.015, 0.0, 2.835], [6.015, 4.01, 2.835], [4.01, 4.01, 4.253], [4.01, 0.0, 4.253], [8.019, 4.01, 4.253], [8.019, 0.0, 4.253], [4.011, 6.016, 5.671], [4.011, 2.006, 5.672], [8.02, 6.016, 5.672], [8.02, 2.005, 5.671], [6.016, 2.007, 7.1], [2.007, 6.017, 7.1], [2.006, 2.007, 7.1], [6.016, 6.017, 7.1], [6.019, 4.013, 8.52], [6.018, 0.004, 8.522], [2.007, 4.012, 8.52], [2.008, 0.004, 8.522], [0.004, 4.014, 9.98], [4.014, 4.01, 9.976], [4.014, 0.001, 9.982], [0.004, 0.0, 9.979], [4.016, 2.01, 11.594], [0.006, 2.009, 11.596], [0.007, 6.019, 11.597], [4.016, 6.015, 11.592], [1.997, 0.011, 12.141], [2.011, 4.022, 12.144], [6.025, 4.02, 12.144], [6.039, 0.013, 12.142], [6.029, 6.026, 13.979], [2.01, 6.026, 13.981], [2.022, 2.018, 13.985], [6.018, 2.018, 13.988], [4.02, 0.007, 13.974], [4.02, 4.026, 14.003], [0.01, 4.014, 14.009], [0.01, 0.018, 14.022], [0.009, 6.028, 15.87], [4.019, 2.01, 15.879], [4.02, 6.036, 15.869], [0.011, 2.016, 15.863], [2.036, 0.002, 16.194], [6.012, 4.03, 16.194], [2.029, 4.03, 16.194], [6.005, 0.001, 16.194], [0.011, 4.61, 18.141], [4.021, 0.604, 18.167], [2.611, 6.016, 18.16], [6.609, 2.019, 18.122], [1.433, 2.019, 18.122], [5.431, 6.016, 18.16], [4.021, 3.426, 18.175], [0.011, 7.448, 18.142], [2.02, 4.019, 20.115], [5.995, 0.021, 20.099], [6.022, 4.019, 20.115], [2.047, 0.021, 20.098], [0.012, 2.056, 20.371], [4.021, 6.06, 20.454], [0.012, 6.014, 20.387], [4.021, 2.005, 20.465]]}}, {"contact_face": "(001)", "contact_strains_percent": [2.4, 0.0], "area_angstrom2": 48.2, "formula": "As21Au34Ga24Zn11", "electron_barrier_eV": 0.77, "hole_barrier_eV": 0.46, "interface_energy_J_per_m2": 0.77, "k_mesh": [6, 4, 1], "largest_force_eV_per_angstrom": 0.03, "relaxation_settled": true, "thickest_mixed_layer_angstrom": 0.0, "contact_atoms": 45, "contact_atoms_over_3.6_angstrom_from_the_semiconductors": 33, "structure_from_the_learned_potential": {"lattice_angstrom": [[4.01, 4.01, 0.0], [-8.019, 4.01, 0.0], [-1.767, 2.662, 37.94]], "species": ["Au", "Au", "Au", "Au", "Zn", "Zn", "Au", "Au", "Au", "Au", "Au", "Ga", "Ga", "Ga", "As", "As", "As", "Ga", "Ga", "Ga", "As", "As", "As", "Ga", "Ga", "Ga", "As", "As", "As", "Ga", "Ga", "Ga", "As", "As", "As", "Ga", "Ga", "Ga", "As", "As", "As", "Ga", "Ga", "Ga", "As", "As", "As", "Ga", "Ga", "Ga", "As", "As", "As", "Ga", "Ga", "Ga", "Au", "Au", "Au", "Au", "Zn", "Au", "Au", "Zn", "Zn", "Au", "Au", "Au", "Au", "Au", "Au", "Zn", "Zn", "Au", "Au", "Au", "Au", "Au", "Au", "Zn", "Zn", "Au", "Au", "Au", "Au", "Au", "Au", "Zn", "Zn", "Au"], "cartesian_positions_angstrom": [[1.68, 3.635, -14.638], [-0.497, 1.766, -14.539], [-3.089, 4.946, -14.206], [-5.925, 5.026, -13.465], [-3.997, 7.437, -13.242], [-0.601, 4.213, -13.245], [-2.706, 2.915, -12.296], [-1.413, 6.486, -12.227], [1.736, 4.191, -11.912], [0.07, 1.932, -11.687], [-4.037, 5.457, -11.486], [-6.005, 6.008, -10.03], [-1.778, 2.019, -9.984], [-2.179, 6.042, -9.893], [2.015, 4.005, -8.543], [-1.984, 4.004, -8.541], [-6.05, 4.036, -8.509], [-4.016, 3.992, -7.111], [3.995, 4.011, -7.069], [0.016, 4.014, -7.097], [-4.01, 5.999, -5.681], [0.0, 2.011, -5.67], [-4.008, 2.001, -5.677], [-2.005, 2.005, -4.253], [-2.005, 6.015, -4.253], [-6.015, 6.015, -4.253], [-2.005, 4.01, -2.835], [-6.015, 4.01, -2.835], [2.005, 4.01, -2.835], [0.0, 0.0, -1.418], [0.0, 4.01, -1.418], [-4.01, 4.01, -1.418], [0.0, 2.005, 0.0], [0.0, 6.015, 0.0], [-4.01, 6.015, 0.0], [-2.005, 6.015, 1.418], [2.005, 2.005, 1.418], [-2.005, 2.005, 1.418], [-6.015, 4.01, 2.835], [2.005, 4.01, 2.835], [-2.005, 4.01, 2.835], [0.0, 4.01, 4.253], [-4.01, 4.01, 4.253], [0.0, 0.0, 4.253], [-0.016, 6.017, 5.663], [-4.015, 6.021, 5.675], [0.016, 1.994, 5.675], [-2.013, 2.005, 7.055], [-2.016, 6.025, 7.095], [2.017, 2.018, 7.115], [-1.987, 3.992, 8.487], [-5.989, 4.014, 8.557], [1.937, 4.043, 8.525], [-0.05, 0.144, 9.86], [-3.95, 3.793, 9.957], [-0.048, 3.982, 10.047], [-3.749, 6.064, 11.196], [-0.003, 1.934, 11.578], [-4.038, 1.996, 11.717], [-2.072, 4.062, 12.109], [2.969, 3.624, 12.638], [-4.723, 4.653, 13.46], [0.55, 3.815, 13.526], [-2.365, 6.539, 13.477], [-1.796, 1.936, 13.642], [0.62, 0.893, 14.304], [2.68, 2.891, 15.214], [-4.114, 2.252, 14.906], [-2.083, 4.255, 14.95], [-2.663, 6.83, 16.286], [-1.462, 1.652, 16.323], [0.337, 3.883, 16.3], [-4.448, 4.6, 16.299], [1.225, 1.508, 17.254], [-4.087, 2.228, 17.722], [-2.078, 4.231, 17.744], [3.223, 3.508, 18.081], [0.494, 3.65, 19.072], [-4.667, 4.8, 19.093], [-2.459, 6.596, 19.113], [-1.728, 1.851, 19.118], [0.645, 0.959, 20.12], [-2.099, 4.208, 20.558], [-4.121, 2.212, 20.517], [2.645, 2.954, 20.884], [-2.702, 6.837, 21.917], [-1.527, 1.658, 21.91], [0.268, 3.816, 21.822], [-4.464, 4.597, 21.879], [1.33, 1.463, 22.967]]}, "structure_relaxed_in_r2scan": {"lattice_angstrom": [[4.01, 4.01, 0.0], [-8.019, 4.01, 0.0], [-1.754, 2.633, 37.849]], "species": ["Au", "Au", "Au", "Au", "Zn", "Zn", "Au", "Au", "Au", "Au", "Au", "Ga", "Ga", "Ga", "As", "As", "As", "Ga", "Ga", "Ga", "As", "As", "As", "Ga", "Ga", "Ga", "As", "As", "As", "Ga", "Ga", "Ga", "As", "As", "As", "Ga", "Ga", "Ga", "As", "As", "As", "Ga", "Ga", "Ga", "As", "As", "As", "Ga", "Ga", "Ga", "As", "As", "As", "Ga", "Ga", "Ga", "Au", "Au", "Au", "Au", "Zn", "Au", "Au", "Zn", "Zn", "Au", "Au", "Au", "Au", "Au", "Au", "Zn", "Zn", "Au", "Au", "Au", "Au", "Au", "Au", "Zn", "Zn", "Au", "Au", "Au", "Au", "Au", "Au", "Zn", "Zn", "Au"], "cartesian_positions_angstrom": [[1.678, 3.639, -14.621], [-0.48, 1.749, -14.514], [-3.091, 4.976, -14.19], [-5.907, 5.053, -13.446], [-3.995, 7.436, -13.219], [-0.616, 4.221, -13.23], [-2.73, 2.877, -12.328], [-1.418, 6.511, -12.188], [1.709, 4.202, -11.906], [0.084, 1.893, -11.672], [-4.016, 5.451, -11.465], [-5.998, 6.001, -10.02], [-1.773, 2.022, -9.989], [-2.185, 6.043, -9.858], [2.017, 4.01, -8.538], [-1.984, 3.996, -8.527], [-6.045, 4.04, -8.486], [-4.012, 3.988, -7.106], [3.993, 4.01, -7.067], [0.023, 4.011, -7.098], [-4.009, 5.997, -5.676], [-0.001, 2.012, -5.667], [-4.009, 1.999, -5.674], [-2.005, 2.005, -4.253], [-2.005, 6.015, -4.253], [-6.015, 6.015, -4.253], [-2.005, 4.01, -2.835], [-6.015, 4.01, -2.835], [2.005, 4.01, -2.835], [0.0, 0.0, -1.418], [0.0, 4.01, -1.418], [-4.01, 4.01, -1.418], [0.0, 2.005, 0.0], [0.0, 6.015, 0.0], [-4.01, 6.015, 0.0], [-2.005, 6.015, 1.418], [2.005, 2.005, 1.418], [-2.005, 2.005, 1.418], [-6.015, 4.01, 2.835], [2.005, 4.01, 2.835], [-2.005, 4.01, 2.835], [0.0, 4.01, 4.253], [-4.01, 4.01, 4.253], [0.0, 0.0, 4.253], [-0.018, 6.017, 5.668], [-4.019, 6.02, 5.683], [0.016, 1.994, 5.68], [-2.014, 1.992, 7.064], [-2.018, 6.02, 7.108], [2.013, 2.013, 7.136], [-1.996, 3.986, 8.488], [-5.995, 4.004, 8.566], [1.937, 4.036, 8.536], [-0.051, 0.16, 9.889], [-3.954, 3.751, 9.97], [-0.064, 3.979, 10.047], [-3.747, 6.047, 11.175], [0.026, 1.952, 11.58], [-4.035, 1.969, 11.729], [-2.088, 4.063, 12.123], [2.988, 3.623, 12.613], [-4.703, 4.687, 13.492], [0.563, 3.814, 13.523], [-2.387, 6.569, 13.491], [-1.794, 1.918, 13.638], [0.62, 0.921, 14.316], [2.706, 2.912, 15.203], [-4.115, 2.262, 14.885], [-2.059, 4.248, 14.947], [-2.659, 6.838, 16.292], [-1.475, 1.668, 16.333], [0.336, 3.892, 16.296], [-4.456, 4.613, 16.288], [1.226, 1.531, 17.215], [-4.099, 2.234, 17.692], [-2.101, 4.246, 17.708], [3.208, 3.515, 18.048], [0.485, 3.669, 19.049], [-4.67, 4.804, 19.066], [-2.481, 6.608, 19.1], [-1.732, 1.847, 19.094], [0.657, 0.965, 20.053], [-2.066, 4.206, 20.502], [-4.127, 2.251, 20.466], [2.653, 2.933, 20.831], [-2.687, 6.831, 21.884], [-1.508, 1.657, 21.836], [0.291, 3.821, 21.77], [-4.44, 4.61, 21.855], [1.329, 1.453, 22.908]]}}], "notes_on_the_results": {"notes": ["the search could add or remove atoms at the chemical potentials given, as if from a reservoir, and the interface energy includes what that gained; had the two crystals been their only source, with pure elements left over, the same cells would give 0.93 J/m², or less if those elements reacted in turn", "the calculated gap is 0.2 to 0.4 eV narrower than the measured one"]}, "run_times": ["structure search with the learned potential PET-MAD, 2 runs (90 to 117 atoms): 280 to 411 s each on 16 vCPUs (Intel Xeon).", "r²SCAN relaxation in our DFT code, 2 runs (90 to 117 atoms): 166 to 189 s each on 16 vCPUs (AMD EPYC, Intel Xeon).", "r²SCAN single point in our DFT code (117 atoms): 700 s on 16 vCPUs (AMD EPYC).", "r²SCAN single point in our DFT code (90 atoms): 249 s on 16 vCPUs (Intel Xeon)."]}